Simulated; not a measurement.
{"formula": "CaMnSi2O6", "space_group": "C2/c", "property": "thermal expansion", "method": {"name": "the quasi-harmonic approximation to first order (Grüneisen's relation), by finite displacements in r²SCAN+U", "program": "The DFT code for the forces and stresses, with our own scripts for the phonons and their sums", "known_error": "In our test of r²SCAN on 31 insulators without moments, mostly simple and all bonded in three dimensions, the mean coefficient near 300 K was typically 9% from the measured one, and nine in ten were within 20%, while the seven whose axes were compared, all uniaxial, were typically 1 × 10⁻⁶/K off along an axis and 4 at worst, which a crystal that expands more may exceed."}, "notes": ["The phonons are frozen waves at 2 special wavevectors, in supercells of up to 40 atoms, with the crystal pulled and pushed by up to 0.8%.", "The modes and the stiffness are kept as at 0 K, so above 300 K a real crystal's coefficient usually rises further than these do.", "The full quasi-harmonic approximation, which lets the crystal soften as it swells, tends to overshoot in insulators. Here the full approximation takes each frequency as a straight line in the strain. In our test on seven cubic crystals, a fifth to a third of its rise over the first-order value came from that simplification.", "The listed modes are at the volume of 0 K, and their Grüneisen parameters are for pressure from all sides. A single mode's is less sure than a group's, above all at a low frequency.", "Left out are defects, melting and other changes of phase, and any anharmonicity beyond the modes' shift with strain.", "The spins are held in their order of 0 K at every temperature, so the change of volume as that order is lost, as in Invar, is left out too, as is their heat capacity.", "Heat's excitation of an ion's low-lying d or f levels isn't calculated, so where such levels are unequally filled the axes can be far off.", "A mean coefficient is over the directions, and at one temperature unless a range is named. The bulk moduli are Reuss's bound. Those at 0 and 300 K are the static lattice's at those temperatures' volumes, so they have only the softening that comes from swelling. The modes are grouped by frequency, and their Grüneisen parameters are weighted by heat capacity. Those, the thermal pressures and any compliances are at the volume of 0 K with zero-point motion, and the mean coefficient is the thermal pressure over three times the modulus there.", "Wavevectors q are in the reciprocal axes of the conventional cell.", "The remaining notes are on the crystal's structure and ground state.", "In our tests on oxides of divalent Mn or Ni, the gap in r²SCAN with a U was mostly too narrow, by up to 1.8 eV.", "r²SCAN+U can choose the wrong magnetic order, or give one to a crystal that really has none."], "caution": "Some of these results are doubtful; see the notes after them.", "structure": {"cell": {"a": 9.956, "b": 9.116, "c": 5.279, "beta": 104.95}, "sites": [["Ca", "4e", 0, 0.198, 0.25], ["Mn", "4e", 0, 0.5938, 0.25], ["Si", "8f", 0.2123, 0.0923, 0.7621], ["O", "8f", 0.121, 0.4061, 0.1551], ["O", "8f", 0.1363, 0.2437, 0.67], ["O", "8f", 0.1518, 0.0195, 0.0022]], "relaxed_in": "r²SCAN+U (U = 1.7 eV on Mn)", "starting_structure": "a measured one from the Crystallography Open Database"}, "values": {"mean_linear_expansion_at_300_K_1e-6_per_K": 8.7, "expansion_by_axis_at_300_K_1e-6_per_K": {"a": 5.5, "b": 17.4, "c": 4.9}, "principal_expansions_at_300_K_1e-6_per_K": [1.1, 7.6, 17.4], "mean_linear_expansion_by_temperature_1e-6_per_K": {"100 K": 4.5, "200 K": 7.4, "300 K": 8.7, "400 K": 9.4, "500 K": 9.8, "700 K": 10.3, "1000 K": 10.6, "1300 K": null}, "mean_linear_expansion_from_300_to_1000_K_1e-6_per_K": 10.0, "fully_quasi_harmonic_expansion_at_300_K_1e-6_per_K": 9.2, "mean_gruneisen_parameter_at_300_K": 1.03, "mean_frequency_by_third_of_the_modes_cm-1": {"lowest": 173, "middle": 365, "highest": 816}, "gruneisen_parameter_by_third_of_the_modes": {"lowest": 1.5, "middle": 0.8, "highest": 0.5}, "part_of_mean_expansion_by_third_of_the_modes_1e-6_per_K": {"lowest": 5.6, "middle": 2.5, "highest": 0.6}, "thermal_pressure_at_300_K_MPa_per_K": 2.5, "zero_point_swelling_percent_of_volume": 0.76, "volume_at_300_K_Å3_per_atom": 11.72, "density_at_300_K_g_per_cm3": 3.5, "static_bulk_modulus_GPa": 101, "bulk_modulus_at_0_K_GPa": 96, "bulk_modulus_at_300_K_GPa": 93, "heat_capacity_at_constant_pressure_at_300_K_J_per_K_mol_atoms": 17.3, "specific_heat_at_300_K_J_per_g_K": 0.699, "calculated_wavevectors": [{"at": "q = (1/2, 1/2, 0)", "percent_of_zone": 50.0, "modes_as_cm-1_and_gruneisen_parameter": [[73, 2.5], [83, 2.8], [95, 1.5], [104, 1.3], [120, 2.2], [127, 4.4], [136, 1.1], [140, 0.9], [146, 1.1], [155, 1.2], [175, 1.09], [177, 0.96], [199, 1.27], [200, 1.19], [215, 1.11], [219, 1.17], [229, 0.67], [234, 1.87], [246, 1.22], [255, 1.36], [263, 0.91], [272, 2.22], [276, 1.51], [293, 0.78], [303, 0.64], [311, 0.8], [328, 0.97], [330, 0.68], [345, 0.94], [348, 0.65], [358, 0.54], [367, 0.6], [390, 0.58], [391, 0.61], [436, 0.52], [449, 0.2], [457, 0.27], [462, 0.32], [480, 0.45], [493, 0.45], [500, 0.37], [501, 0.39], [528, 0.68], [539, 0.6], [616, 0.52], [642, 0.55], [676, 0.23], [688, 0.36], [848, 0.27], [849, 0.25], [902, 0.65], [904, 0.69], [949, 0.29], [958, 0.28], [973, 0.61], [999, 0.56], [1018, 0.63], [1023, 0.6], [1046, 0.57], [1122, 0.53]]}, {"at": "q = (1/2, 1/2, 1/2)", "percent_of_zone": 50.0, "modes_as_cm-1_and_gruneisen_parameter": [[84, 3.6], [100, 2.8], [120, 1.0], [129, 1.0], [133, 1.8], [140, 1.1], [143, 1.1], [164, 0.6], [170, 1.11], [172, 0.9], [188, 0.89], [192, 1.05], [207, 1.9], [209, 1.31], [223, 1.26], [223, 1.03], [235, 0.99], [249, 1.2], [255, 1.52], [269, 1.31], [272, 0.8], [274, 0.98], [285, 1.22], [292, 1.16], [296, 1.18], [303, 0.91], [308, 0.97], [318, 1.01], [343, 0.55], [358, 0.55], [360, 0.68], [367, 0.84], [406, 0.72], [408, 0.72], [408, 0.7], [413, 0.68], [445, 0.35], [457, 0.33], [457, 0.19], [466, 0.27], [531, 0.22], [532, 0.3], [535, 0.22], [542, 0.35], [632, 0.55], [634, 0.49], [656, 0.51], [660, 0.5], [892, 0.57], [900, 0.54], [912, 0.41], [918, 0.5], [949, 0.37], [954, 0.49], [968, 0.35], [969, 0.35], [1023, 0.59], [1025, 0.59], [1047, 0.59], [1064, 0.56]]}]}, "measured": ["The measured bulk modulus is 97.3 GPa, by high-pressure x-ray diffraction, on a single crystal (Nestola et al., American Mineralogist, 2010).", "Measured: bulk modulus 97.3 GPa (single crystal, high-pressure single-crystal X-ray diffraction).", "Measured: density 3.6 g/cm³ (johannsenite).", "Measured: density 3.52 g/cm³ (johannsenite).", "Measured: volume 11.48 Å³/atom (diffraction).", "Measured: volume 11.65 Å³/atom (diffraction)."], "ground_state": {"method": "r²SCAN+U", "program": "dft", "energy_above_hull_meV_per_atom": 0, "magnetic_order": "antiferromagnetic"}, "notes_on_the_results": {"notes": ["As a check, a set that samples the zone more coarsely (one special wavevector, in a supercell of 80 atoms) gives a mean coefficient of 7.9 × 10⁻⁶/K and a mean Grüneisen parameter of 0.94, both at 300 K. In one direction the two sets' coefficients differ by up to 1.7 × 10⁻⁶/K. Both sets were chosen by the learned potential PET-OMat, which gives 11.8 × 10⁻⁶/K for the mean coefficient at 300 K, on a structure that the potential relaxed and DFT didn't.", "By 1300 K its length in one direction has changed by over 1.7%, beyond which this first-order theory isn't trusted. At face value, and if the crystal stays solid, its mean coefficient is 10.7 × 10⁻⁶/K at 1300 K, which isn't counted as a result.", "In the coarser set of wavevectors, the Grüneisen parameters of the groups of modes differ by up to 0.24, and their mean frequencies by up to 3%.", "No mode at these wavevectors has a negative Grüneisen parameter.", "In so low a symmetry the expansion's principal directions needn't be the cell's axes. That of the lowest coefficient lies at 55° to a, 90° to b and 50° to c, and that of the highest at 90° to a, 0° to b and 90° to c. At the rate that holds at 300 K, β changes by +0.36° for each 1000 K.", "In DFT the crystal has no imaginary mode at the wavevectors that were calculated for these numbers, near the volume that zero-point motion gives it. It is stable throughout the zone in the learned potential PET-OMat, on a structure that the potential relaxed and DFT didn't.", "A separate calculation of its harmonic spectrum, by frozen waves, found no imaginary mode at its own wavevectors."]}, "run_times": {"this_property": ["The learned potential PET-OMat, relaxation, and quasi-harmonic phonons in supercells (20-atom unit cell): 2.2 min on 16 vCPUs (AMD EPYC).", "r²SCAN+U single point, 660 runs (spin-polarised): from 11 s (20 atoms, 96 k-points) to 93 s (80 atoms, 12 k-points) on 16 vCPUs, summing to 5.7 h.", "Together these used 91 vCPU-hours."]}}